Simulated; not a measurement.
{"formula": "Zn5Al2", "space_group": "P4/mbm", "property": "plasma frequency and Fermi velocity", "method": {"name": "r²SCAN", "program": "The DFT code and BoltzTraP2 26.3.1", "known_error": "In our tests on 28 metals, its plasma frequencies missed the measured ones by 13% in the median and were mostly too high, most of all in the magnets Fe and FeSn, at 1.7 and 2.6 times the measured."}, "notes": ["BoltzTraP2 interpolated the bands from 1548 irreducible k-points. The sums over the Fermi surface are at 300 K, without spin–orbit coupling. The plasma frequency is Drude's, unscreened. All electrons are taken to have one mean free path λ, which isn't calculated. Correlations that make electrons heavier are left out."], "values": {"plasma_frequency_eV": 7.44, "rms_fermi_velocity_1e5_m_per_s": 10.5, "resistivity_times_mean_free_path_1e-16_ohm_m2": 10.3, "lowest_plasma_frequency_eV": 6.26, "highest_plasma_frequency_eV": 9.37, "resistivity_times_mean_free_path_along_best_axis_1e-16_ohm_m2": 7.4, "resistivity_times_mean_free_path_along_worst_axis_1e-16_ohm_m2": 12.8}, "structure": {"cell": {"a": 8.543, "c": 3.043}, "sites": [["Zn", "2c", 0, 0.5, 0.5], ["Zn", "8j", 0.0599, 0.2036, 0.5], ["Al", "4g", 0.1804, 0.6804, 0]], "relaxed_in": "r²SCAN", "starting_structure": "a calculated one from the Alexandria database"}, "ground_state": {"method": "r²SCAN", "program": "dft", "energy_above_hull_meV_per_atom": 83, "magnetic_order": "none"}, "notes_on_the_results": {"notes": ["The plasma frequency is 6.26 eV in the ab plane and 9.37 along c, with a root mean square of 7.44. On their own k-mesh, these sums have 0.30 states per eV and atom at the Fermi level.", "The resistivity times λ is 12.8 × 10⁻¹⁶ Ω m² in the ab plane and 7.40 along c, with a harmonic mean of 10.3."]}, "run_times": {"this_property": ["r²SCAN single point with band energies, 9 runs (14 atoms, 224 k-points): from 9 s (bands at 50 k-points) to 43 s (bands at 1,548 k-points) on 16 vCPUs (AMD EPYC), summing to 2.8 min.", "BoltzTraP2, band interpolation and Boltzmann transport, 5 runs (14 atoms, 9 bands): from 14 s (50 irreducible k-points) to 33 s (1,548 irreducible k-points) on 4 vCPUs (AMD EPYC), summing to 2.1 min.", "Together these used 53 vCPU-minutes."]}}